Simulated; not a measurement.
{"formula": "TaNb2Ru", "space_group": "P4/mmm", "property": "relaxed structure and formation energy", "method": {"name": "r²SCAN", "program": "dft", "known_error": "On alloys and other crystals with few anions or none in our tests, it missed measured formation enthalpies by 0.05 eV per atom and volumes by 1.5% on average. Its competing phases and elements may have used any of our builds. Put on one zero, their energies agreed within 0.13 meV per atom in nine of ten, but about one magnetic run in fifty ended in another state."}, "notes": ["A learned potential took the relaxation's first steps, and DFT finished it. No distortion of lower symmetry was looked for, except any that an order of spins or orbitals brings, so the crystal may be unstable against one.", "The values with spin–orbit coupling rest on a further run, with no atom moved. All the others leave it out.", "The hull is built from a list of measured and predicted phases of these elements, in the same method. Most of those were relaxed by a learned potential and then loosely by DFT, which in a few left the potential's cell as it was.", "In our tests the cohesive energies of 22 transition metals missed by 0.4 eV per atom on average, and a compound carries its elements' errors in proportion.", "The states at the Fermi level are averaged over about 0.1 eV.", "The formation energy is relative to bcc Ta, bcc Nb and hcp Ru."], "caution": "Some of these results are doubtful; see the notes after them.", "structure": {"cell": {"a": 4.561, "c": 3.218}, "sites": [["Ta", "1a", 0, 0, 0], ["Nb", "2e", 0, 0.5, 0.5], ["Ru", "1c", 0.5, 0.5, 0]], "relaxed_in": "r²SCAN", "before_relaxation": {"source": "a calculated one from the Alexandria database", "space_group": "P4/mmm", "cell": {"a": 4.586, "c": 3.236}, "sites": [["Ta", "1a", 0, 0, 0], ["Nb", "2e", 0, 0.5, 0.5], ["Ru", "1c", 0.5, 0.5, 0]]}}, "values": {"formation_energy_eV_per_atom": -0.222, "energy_above_hull_meV_per_atom": 58, "cohesive_energy_eV_per_atom": 7.0, "band_gap_eV": 0.0, "states_at_fermi_level_per_eV_per_atom": 0.46, "unenhanced_sommerfeld_coefficient_mJ_per_K2_per_mol_of_atoms": 1.08, "density_g_per_cm3": 11.61, "volume_Å3_per_atom": 16.74, "magnetic_order": "none", "formation_energy_with_spin_orbit_eV_per_atom": -0.224, "band_gap_with_spin_orbit_eV": 0.0, "states_at_fermi_level_with_spin_orbit_per_eV_per_atom": 0.45, "dimensions_of_bonding": 3, "is_polar": false, "nearest_neighbours_Å": {"Nb–Ru": 2.79, "Ta–Nb": 2.79}, "neighbours": {"Ta": "8 Nb at 2.79 Å, 2 Ta at 3.22 Å and 4 Ru at 3.23 Å", "Nb": "4 Ta at 2.79 Å, 4 Ru at 2.79 Å and 6 Nb (2 at 3.22 and 4 at 3.23 Å)", "Ru": "8 Nb at 2.79 Å, 2 Ru at 3.22 Å and 4 Ta at 3.23 Å"}, "lowest_mixture_of_other_formulas": [{"formula": "Nb3Ru", "space_group": "P4/mmm", "share_of_atoms": 0.5, "formation_energy_eV_per_atom": -0.247, "structure_is_from": "OQMD"}, {"formula": "Ta2NbRu", "space_group": "P4/mmm", "share_of_atoms": 0.5, "formation_energy_eV_per_atom": -0.313, "structure_is_from": "OQMD"}], "energy_above_that_mixture_meV_per_atom": 58}, "notes_on_the_results": {"notes": ["Another structure of this formula, one from OQMD in space group F-43m, lies 40 meV per atom below the crystal. That structure has a formation energy of −0.262 eV per atom and 16.6 Å³ per atom, and is listed with 4 atoms in its primitive cell. On its own mesh of k-points, that structure's gap is zero in r²SCAN.", "No lower state came from starting with parallel or opposed spins."]}, "run_times": {"relaxation_and_ground_state": ["The learned potential PET-MAD, first guess at the structure, which DFT may not use (4 atoms): 11 s on 4 vCPUs (AMD EPYC).", "r²SCAN single point, 10 runs: from 5 s (4 atoms, 448 k-points, light settings) to 23 s (8 atoms, 224 k-points, spin-polarised, light settings) on 4 vCPUs (Intel Xeon), summing to 2.0 min.", "r²SCAN relaxation (4 atoms, 512 k-points, 4 steps): 11 s on 4 vCPUs (Intel Xeon).", "r²SCAN relaxation (4 atoms, 3,146 k-points, 5 steps): 17 s on 16 vCPUs (Intel Xeon).", "r²SCAN single point with band energies (4 atoms, 648 k-points, bands at 273 k-points): 15 s on 4 vCPUs (Intel Xeon).", "r²SCAN single point with density of states (4 atoms, 2,662 k-points): 23 s on 4 vCPUs (Intel Xeon).", "r²SCAN+SOC single point with density of states (4 atoms, 2,662 k-points): 21 s on 16 vCPUs (Intel Xeon).", "Together these used 22 vCPU-minutes."]}}